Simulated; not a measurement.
{"formula": "SmBO3", "space_group": "P-1", "property": "electronic permittivity and Born charges", "method": {"name": "HSE06 perturbation theory, with the ions held, on the structure from r²SCAN", "program": "our DFT code", "known_error": "In our tests of HSE06 on 19 crystals without moments, the electronic permittivity was typically 2% from the measured one, and at worst 35% too low, but no tested crystal had 4f in the core."}, "notes": ["The indices and the reflectance, at normal incidence, hold well below the gap and above the vibrations, and the polarisability is by Clausius and Mossotti's relation. A single permittivity is a mean over directions, and the single index and the reflectance follow from the mean electronic permittivity. The principal indices are listed lowest first, and the birefringence is their spread.", "Tensors have x along a and y in the plane of a and b, and a Born tensor is that of the atom at its site's listed position, with a row for each direction of the field. An element's sites are numbered in the structure's order.", "The structure's stability wasn't tested in HSE06.", "The remaining notes are on the crystal's structure and ground state.", "A measured crystal that otherwise matches it is reported with a distortion to a lower symmetry, which the calculated one lacks.", "A real form can lie above another if it is made at high pressure or temperature. DFT can also misrank two forms, as r²SCAN puts rutile above anatase, and hcp Co above bcc.", "Sm is calculated as trivalent, with its 4f electrons held in the core, so their moment and levels are left out. Its PAW file is pslibrary's, regenerated with an added f projector that was set by agreement with VASP.", "Sm's empty 4f level may really lie below the conduction band, and narrow the gap.", "The gap in r²SCAN is usually too narrow, unless a real 4f level lies inside it."], "caution": "The crystal's structure or ground state is in some doubt; see the notes after the results.", "values": {"electronic_permittivity": 3.29, "refractive_index": 1.81, "principal_refractive_indices": [1.743, 1.834, 1.864], "birefringence": 0.121, "reflectance_below_the_gap": 0.084, "electronic_polarisability_Å3_per_formula_unit": 6.08, "electronic_permittivity_tensor": [[3.38, -0.1, -0.15], [-0.1, 3.27, -0.11], [-0.15, -0.11, 3.22]], "born_charges_e": [{"site": "Sm1", "mean": 3.92, "tensor": [[3.95, -0.11, -0.14], [-0.16, 4.08, -0.07], [-0.06, -0.04, 3.74]]}, {"site": "Sm2", "mean": 3.93, "tensor": [[4.02, 0.11, -0.12], [0.17, 3.81, -0.19], [-0.17, -0.25, 3.96]]}, {"site": "B1", "mean": 2.24, "tensor": [[2.48, -0.58, -0.87], [-0.53, 2.7, -0.4], [-0.9, -0.43, 1.54]]}, {"site": "B2", "mean": 2.2, "tensor": [[2.44, -0.77, -0.68], [-0.81, 1.54, -0.48], [-0.72, -0.5, 2.61]]}, {"site": "O1", "mean": -2.04, "tensor": [[-1.95, 0.38, -0.02], [0.39, -3.11, -0.08], [-0.02, -0.06, -1.06]]}, {"site": "O2", "mean": -2.06, "tensor": [[-1.97, 0.14, 0.41], [0.1, -2.16, 0.52], [0.46, 0.53, -2.06]]}, {"site": "O3", "mean": -2.07, "tensor": [[-2.66, 0.16, 0.44], [0.16, -1.61, 0.11], [0.35, 0.06, -1.95]]}, {"site": "O4", "mean": -2.05, "tensor": [[-2.07, 0.29, 0.2], [0.25, -1.98, 0.27], [0.19, 0.31, -2.1]]}, {"site": "O5", "mean": -2.04, "tensor": [[-2.4, 0.46, 0.2], [0.5, -2.03, -0.04], [0.29, -0.08, -1.69]]}, {"site": "O6", "mean": -2.02, "tensor": [[-1.84, -0.08, 0.57], [-0.06, -1.24, 0.37], [0.59, 0.47, -2.99]]}]}, "structure": {"cell": {"a": 6.234, "b": 6.487, "c": 6.492, "alpha": 93.09, "beta": 107.9, "gamma": 107.44}, "sites": [["Sm", "2i", 0.0589, 0.3455, 0.271], ["Sm", "2i", 0.4377, 0.2178, 0.8133], ["B", "2i", 0.0228, 0.7861, 0.2405], ["B", "2i", 0.4906, 0.2712, 0.2763], ["O", "2i", 0.0305, 0.0262, 0.7706], ["O", "2i", 0.0892, 0.3636, 0.6464], ["O", "2i", 0.1499, 0.7169, 0.1281], ["O", "2i", 0.3752, 0.3845, 0.1279], ["O", "2i", 0.3781, 0.8343, 0.7971], ["O", "2i", 0.4541, 0.2662, 0.4708]], "relaxed_in": "r²SCAN", "starting_structure": "a calculated one from the Materials Project"}, "ground_state": {"method": "r²SCAN", "program": "our DFT code", "energy_above_hull_meV_per_atom": 10, "magnetic_order_without_4f_moments": "none"}, "notes_on_the_results": {"notes": ["The remaining notes are on the crystal's structure and ground state.", "The crystal lies 10 meV per atom above another structure of this formula, one built by analogy with a form of GdBO₃, in space group C2/c."]}, "run_times": {"this_property": ["Our DFT code, HSE06 single point (20 atoms, 18 k-points): 66 s on 16 vCPUs (Intel Xeon).", "Our DFT code, HSE06 DFPT permittivity and Born charges with their ground state (20 atoms, 18 k-points): 5.5 min on 16 vCPUs (Intel Xeon).", "Together these used 1.7 vCPU-hours."]}}